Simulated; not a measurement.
{"formula": "Ta4Co5", "space_group": "I4/mmm", "property": "relaxed structure and formation energy", "method": {"name": "r²SCAN", "program": "dft", "known_error": "On magnetic metals in our tests, it missed measured formation enthalpies by 0.08 eV per atom and volumes by 2% on average. Its competing phases and elements may have used any of our builds. Put on one zero, their energies agreed within 0.13 meV per atom in nine of ten, but about one magnetic run in fifty ended in another state."}, "notes": ["A learned potential took the relaxation's first steps, and DFT finished it. No distortion of lower symmetry was looked for, except any that an order of spins or orbitals brings, so the crystal may be unstable against one.", "The values with spin–orbit coupling rest on a further run, with no atom moved and the spins started along c. All the others leave it out.", "The hull is built from a list of measured and predicted phases of these elements, in the same method. Most of those were relaxed by a learned potential and then loosely by DFT, which in a few left the potential's cell as it was.", "In our tests the cohesive energies of 22 transition metals missed by 0.4 eV per atom on average, and a compound carries its elements' errors in proportion.", "The states at the Fermi level are averaged over about 0.1 eV.", "A label such as Co1 counts that element's sites, in the structure's order.", "The formation energy is relative to bcc Ta and ferromagnetic fcc Co (lower in r²SCAN than its usual form).", "Our list of phases has no other structure of this formula, so none was compared.", "r²SCAN puts the magnetic metals Cr, Fe and Co too low in energy beside many of their compounds, so one that has been made can seem unstable, most of all where that element is among its competing phases. In our tests, the formation energies of CoSb, Co₂P, Zr₂Co, HfCo₂, FeGe, FeSi and Cr₃Si lay about 0.1 to 0.2 eV per atom above measured ones, but those of Pt's alloys with Cr or Fe (CrPt₃, FePt, FePt₃ and Fe₃Pt) lay about as far below.", "r²SCAN can give a metal moments that are too large, or that the real one lacks, and can choose the wrong order."], "values": {"formation_energy_eV_per_atom": -0.057, "energy_above_hull_meV_per_atom": 127, "cohesive_energy_eV_per_atom": 6.22, "band_gap_eV": 0.0, "states_at_fermi_level_per_eV_per_atom": 0.44, "unenhanced_sommerfeld_coefficient_mJ_per_K2_per_mol_of_atoms": 1.04, "density_g_per_cm3": 13.62, "volume_Å3_per_atom": 13.8, "magnetic_order": "ferromagnetic", "kind_of_order_is_decided_in_this_method": true, "net_moment_μB_per_formula_unit": 4.24, "formation_energy_with_spin_orbit_eV_per_atom": -0.064, "band_gap_with_spin_orbit_eV": 0.0, "states_at_fermi_level_with_spin_orbit_per_eV_per_atom": 0.46, "dimensions_of_bonding": 3, "is_polar": false, "nearest_neighbours_Å": {"Ta–Co": 2.43, "Co–Co": 2.5}, "neighbours": {"Ta": "7 Co (1 at 2.43, 4 at 2.63 and 2 at 2.71 Å) and 5 Ta (4 at 2.93 and 1 at 3.04 Å)", "Co1": "4 Ta at 2.43 Å and 8 Co at 2.66 Å [cuboctahedron]", "Co2": "6 Co (2 at 2.50, 2 at 2.66 and 2 at 2.86 Å) and 6 Ta (4 at 2.63 and 2 at 2.71 Å) [cuboctahedron]"}, "lowest_mixture_of_other_formulas": [{"formula": "TaCo", "space_group": "Pm-3m", "share_of_atoms": 0.889, "formation_energy_eV_per_atom": -0.207, "structure_is_from": "the Materials Project"}, {"formula": "Co", "share_of_atoms": 0.111}], "energy_above_that_mixture_meV_per_atom": 127}, "structure": {"cell": {"a": 7.894, "c": 3.987}, "sites": [["Ta", "8i", 0.3075, 0, 0], ["Co", "2a", 0, 0, 0], ["Co", "8h", 0.3419, 0.3419, 0]], "relaxed_in": "r²SCAN", "before_relaxation": {"source": "a calculated one from the Alexandria database", "space_group": "I4/mmm", "cell": {"a": 8.101, "c": 3.779}, "sites": [["Ta", "8i", 0.3058, 0, 0], ["Co", "2a", 0, 0, 0], ["Co", "8h", 0.3385, 0.3385, 0]]}}, "run_times": {"relaxation_and_ground_state": ["The learned potential PET-OMat, first guess at the structure, which DFT may not use (9 atoms): 8 s on 4 vCPUs (Intel Xeon).", "r²SCAN single point, 28 runs: from 6 s (9 atoms, 320 k-points, spin-polarised, light settings) to 2.1 min (18 atoms, 180 k-points, spin-polarised, light settings) on 4 vCPUs, summing to 22 min.", "r²SCAN single point, 2 runs (18 atoms, 180 k-points, spin-polarised, light settings): 12 to 16 s each on 16 vCPUs (AMD EPYC).", "r²SCAN relaxation, 4 runs (9 atoms, 320 k-points, spin-polarised): from 25 s (6 steps) to 94 s (8 steps) on 4 vCPUs, summing to 4.5 min.", "r²SCAN relaxation (18 atoms, 175 k-points, spin-polarised, 10 steps): 6 s on one H100 GPU.", "r²SCAN single point (9 atoms, 320 k-points, spin-polarised, light settings): 27 s on 4 vCPUs (AMD EPYC 9R45).", "r²SCAN single point with band energies (9 atoms, 1,029 k-points, bands at 229 k-points, spin-polarised): 14 s on 16 vCPUs (AMD EPYC).", "r²SCAN single point with density of states (9 atoms, 192 k-points, 1,536-point k-mesh for the density of states, spin-polarised): 27 s on 4 vCPUs (Intel Xeon 6975P-C).", "r²SCAN+SOC single point with density of states (9 atoms, 192 k-points, 1,536-point k-mesh for the density of states): 14 s on one H100 GPU.", "Together these used 2.0 vCPU-hours and 20 s of an H100."]}}